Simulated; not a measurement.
{"fragment": "SiH2Cl", "formula": "SiH2Cl", "covered_by": "F*, 24 in the cell, or 17.7 a nm²", "face": "Mo₃Si(110)", "about": "Part of a network of reactions for the thermal atomic layer deposition of Mo3Si on itself. The slab was cut from the crystal at rev-vdW-DF2's lattice (a = 4.891 Å), and is 6.7 Å thick, with its lowest 44% of atoms held and Si outermost. In rev-vdW-DF2 it had the lowest surface energy of 15 endings of 5 low-index faces that aren't polar, each in its smallest cell, at chemical potentials midway between those of the film's equilibria with its two neighbouring solids. In rev-vdW-DF2's tests of this slab with Cl, CO and an adatom, a finer k-mesh than the energies' moved an energy of adsorption by up to 0.008 eV (0.5%), a wider cell (where the site was the same) by 0.005 eV (0.3%), and more held layers by 0.05 eV (3.1%), where the percentages are of those energies' mean size.", "method": "Plane-wave PAW DFT in our DFT code. rev-vdW-DF2 made the structures and vibrations, from starts that learned potentials proposed, and r²SCAN+rVV10, optB88-vdW and RPBE are single points on those structures. optB88-vdW is close kin to rev-vdW-DF2, so their agreement shows little. RPBE has no dispersion, so it binds large fragments too weakly, to the slab and to each other. A star marks what is adsorbed. Energies are electronic, with no zero-point energy unless they say so. PET-MAD ran with D3 dispersion. The slab is Mo48Si24, with its lowest 32 atoms held, in a cell of 1.35 nm² by 25 Å, with a dipole correction. Its k-mesh is 2×2 shifted for structures and 3×3 shifted for energies, which are extrapolated from a Gaussian smearing of 0.2 eV. Each energy had a search for lower electronic states. rev-vdW-DF2's also tested for a magnet, and the other methods have spin only where it found one. In a bond or a structure the slab's atoms are marked (s) and the layer's (l), and z is from the slab's highest atom under the layer alone. Atoms count as bonded within 1.22 times the sum of their covalent radii plus 0.1 Å, and hollows of different stacking aren't told apart. Wavenumbers are with the slab held still, so by the reduced mass the stretch of a bond to one of its atoms is too low, by up to about half where that atom is much the lighter. The layer is held still too, so the stretch of a heavy atom's bond to one of its light atoms can be several times too low. The layer's copies are spectators, and whatever the equation names is added to them. Every structure has that same count, which stay whole on the slab but are arranged anew, and its energy is taken against the layer alone, as its own search arranged it, which needn't be the lowest way. What is added can squeeze the spectators into the rest of a small cell, which can cost more than on a wide face at this coverage. Only a metal atom that is added, bare or in a complex, may bond to spectators, and not if one of its ligands is their like. Any other bond to one counts as another species, and so as another step. Whether such a layer would form, or last at a process's temperature, isn't tested here.", "the_layer_alone_in_rev-vdW-DF2": {"copies_by_their_bonds": {"F to 1 Mo and 1 Si": 16, "F to 1 Si": 8}, "it_rebuilds_the_face": "It moves atoms of the slab by up to about 0.9 Å."}, "known_errors": ["Against 9 binding energies of H, O and small molecules on Ru, Rh and Ir, derived from measurements, the mean absolute error was 0.33 eV (29% of the mean size) in rev-vdW-DF2, 0.49 (43%) in r²SCAN+rVV10, 0.33 (29%) in optB88-vdW and 0.29 (25%) in RPBE. In rev-vdW-DF2, all of them were too strong. RPBE's error is mostly that of NH₃ and two alkanes, which it binds too weakly or not at all. In rev-vdW-DF2, 7 differences between them of over 0.2 eV (0.61 on average) were 25% off, and 100% had the right sign. So rev-vdW-DF2 missed our pass mark (0.2 eV and 25%, with differences under 50% off and 85% right in sign). Trends between faces are barely tested. No measured case had a halogen, a precursor or a large ligand, or was on Mo or a compound.", "That check is of clean faces. Among spectators only two values were checked, water's binding among O on Ru and CO's barrier to burning among O on Rh (with 0.44 of a layer, against the measured 0.5), and the mean absolute error was 0.18 eV (20% of the mean size) in rev-vdW-DF2, 0.33 (37%) in r²SCAN+rVV10, 0.18 (21%) in optB88-vdW and 0.27 (30%) in RPBE. These are too few for a pass.", "A lower arrangement may exist. A fragment that is no step's reactant has seldom had such a start.", "Of 161 random states and tops on covered faces, a search twice as long from another seed found one lower by over 0.1 eV for 29 (18%), by 1.12 eV at most, and only a higher one for 25. It found one for 1 of the 2 that had none.", "In 14 random cases with no spin in the narrower cells, VASP's r²SCAN+rVV10 gave the saddles' heights over their two ends within 0.008 eV of this program's on average (1.0% of their mean size), and 0.04 eV at worst."], "search": "The learned potential PET-MAD relaxed 120 starts, and then 128 changes to the lowest. Some were set aside, as one of the slab's atoms left its site (61 starts); a spectator rose out of contact with the slab (32 starts); it bonded to a spectator (2 starts). Another learned potential relaxed the lowest again. DFT relaxed 5 of the proposed structures.", "reaction": "SiH4(g) + HCl(g) → SiH2Cl* + 1.5 H2(g)", "its_energy_eV": {"covered": {"rev-vdW-DF2": 0.63, "r²SCAN+rVV10": 0.68, "optB88-vdW": 0.38, "RPBE": 1.44, "range": "1.06 eV, 135% of their mean size (0.30 eV without RPBE)", "signs": "agree"}, "clean": {"rev-vdW-DF2": -1.98, "r²SCAN+rVV10": -2.02, "optB88-vdW": -1.93, "RPBE": -1.35}}, "rise_from_the_clean_face_eV": {"rev-vdW-DF2": 2.61, "r²SCAN+rVV10": 2.7, "optB88-vdW": 2.31, "RPBE": 2.8, "range": "0.49 eV, 19% of their mean size (0.39 eV without RPBE)", "signs": "agree"}, "in_rev-vdW-DF2": {"bonded": "Si to 1 Si", "bonded_on_the_clean_face": "Si to 2 Mo and 2 Si; H to 1 Mo", "bonds_to_the_slab_Å": {"Si1–Si(s)": [2.4]}, "own_bonds_Å": {"Si1–H2": 1.49, "Si1–H3": 1.49, "Si1–Cl4": 2.06}, "bader_charge_e": 0.25, "bader_charges_e": {"Si1": 2.21, "H2": -0.62, "H3": -0.62, "Cl4": -0.72}, "work_function_eV": {"the_layer_alone": 6.38, "with_it": 6.06}, "wavenumbers_cm-1": "60 69 115 129 281 493 538 671 780 905 2159 2189", "to_the_nearest_spectators_Å": ["Si1–F(l) 2.85", "Si1–F(l) 3.02", "Si1–F(l) 3.10"], "structure_Å": "Si1 0.00 0.00 2.77; H2 1.45 -0.16 3.10; H3 -0.58 1.21 3.43; Cl4 -1.01 -1.66 3.44; Si(s) -0.11 0.41 0.42; F(l) -2.50 0.37 1.45; F(l) -0.50 2.12 0.69; F(l) 1.56 0.95 0.27"}, "notes_on_the_results": {"doubts": ["SiH2Cl*, with the layer, moves an atom of the slab by about 1.25 Å, so it doesn't simply lie on the face as that was cut."]}, "run_times": ["a search for a fragment's layers with the learned potential PET-MAD (104 atoms): 5,550 s on 16 vCPUs (AMD EPYC).", "anneals by molecular dynamics, and relaxations with a learned potential, and not DFT (96 atoms): 98 s on one shared H100.", "relaxations with a learned potential, and not DFT, 2 runs (96 to 100 atoms): 1 to 2 s each on one shared H100.", "rev-vdW-DF2 relaxation of a slab in our DFT code, 10 runs (96 to 100 atoms): 114 to 282 s each on 16 vCPUs (AMD EPYC, Intel Xeon).", "rev-vdW-DF2 single point on a slab in our DFT code, with a search for lower electronic states, 4 runs (96 to 100 atoms): 72 to 603 s each on 16 vCPUs (AMD EPYC, Intel Xeon).", "a search for a fragment's poses with the learned potential PET-MAD (76 atoms): 143 s on 16 vCPUs (AMD EPYC).", "a search for a fragment's poses among spectators with the learned potential PET-MAD (100 atoms): 2,551 s on 16 vCPUs (Intel Xeon).", "r²SCAN+rVV10 single point on a slab in our DFT code, with a search for lower electronic states, 2 runs (96 to 100 atoms): 182 to 349 s each on 16 vCPUs (AMD EPYC, Intel Xeon).", "optB88-vdW single point on a slab in our DFT code, with a search for lower electronic states, 2 runs (96 to 100 atoms): 74 to 164 s each on 16 vCPUs (Intel Xeon).", "RPBE single point on a slab in our DFT code, with a search for lower electronic states, 2 runs (96 to 100 atoms): 52 to 75 s each on 16 vCPUs (AMD EPYC, Intel Xeon).", "rev-vdW-DF2 force constants of an adsorbate by finite differences in our DFT code (100 atoms): 977 s on 16 vCPUs (Intel Xeon)."]}